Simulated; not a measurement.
{"formula": "RbYbBr3", "space_group": "Pnma", "property": "relaxed structure and formation energy", "method": {"name": "r²SCAN+rVV10", "program": "our DFT code", "known_error": "On compounds with a large volume per atom in our tests, it missed measured formation enthalpies by 0.06 eV per atom and volumes by 1.7% on average."}, "notes": ["The values with spin–orbit coupling rest on a further run, with no atom moved. All the others leave it out. In our tests on six compounds, our DFT code and VASP differed by 0.01 eV per atom on average in the coupling's effect on the formation energy.", "The hull is built from a list of measured and predicted phases of these elements, in the same method. Most of those were relaxed by a learned potential and then loosely by DFT, which in a few left the potential's cell as it was.", "A label such as Br1 counts that element's sites, in the structure's order.", "The formation energy is relative to bcc Rb, fcc Yb and solid Br₂.", "r²SCAN binds trivalent Yb too weakly, by about 0.6 eV for each Yb atom beyond its usual error, and divalent YbCl₂ by 0.4, in our tests against measurement.", "With spin–orbit coupling a gap in r²SCAN+rVV10 is usually too narrow, so it needn't be nearer the real one than the gap without."], "structure": {"cell": {"a": 8.016, "b": 11.112, "c": 7.632}, "sites": [["Rb", "4c", 0.0715, 0.25, 0.4767], ["Yb", "4a", 0, 0, 0], ["Br", "4c", 0.4871, 0.25, 0.5842], ["Br", "8d", 0.198, 0.5422, 0.6931]], "relaxed_in": "r²SCAN+rVV10", "before_relaxation": {"source": "a calculated one from the Materials Project", "space_group": "Pnma", "cell": {"a": 8.092, "b": 11.283, "c": 7.819}, "sites": [["Rb", "4c", 0.0594, 0.25, 0.4844], ["Yb", "4a", 0, 0, 0], ["Br", "4c", 0.484, 0.25, 0.5757], ["Br", "8d", 0.2038, 0.5395, 0.701]]}}, "values": {"formation_energy_eV_per_atom": -2.137, "energy_above_hull_meV_per_atom": 9, "cohesive_energy_eV_per_atom": 3.64, "band_gap_eV": 0.86, "gap_is_direct": true, "least_direct_gap_eV": 0.86, "density_g_per_cm3": 4.87, "volume_Å3_per_atom": 33.99, "magnetic_order": "none", "formation_energy_with_spin_orbit_eV_per_atom": -2.108, "band_gap_with_spin_orbit_eV": 0.31, "least_direct_gap_with_spin_orbit_eV": 0.31, "dimensions_of_bonding": 3, "is_polar": false, "nearest_neighbours_Å": {"Yb–Br": 2.85, "Rb–Br": 3.42}, "neighbours": {"Rb": "8 Br at 3.42 to 3.78 Å [1 more Br at 4.33 Å]", "Yb": "6 Br (2 at 2.85 and 4 at 2.87 Å) [YbBr₆ octahedron]", "Br1": "2 Yb at 2.85 Å (154° apart) and 2 Rb at 3.42 and 3.43 Å", "Br2": "2 Yb at 2.87 Å (149° apart) and 3 Rb (1 at 3.42, 1 at 3.66 and 1 at 3.78 Å)"}, "lowest_mixture_of_other_formulas": [{"formula": "RbYb2Br5", "space_group": "P2_1/c", "share_of_atoms": 0.686, "formation_energy_eV_per_atom": -2.153, "structure_is_by_analogy": true}, {"formula": "Rb4YbBr6", "space_group": "R-3c", "share_of_atoms": 0.314, "formation_energy_eV_per_atom": -2.067, "structure_is_by_analogy": true}], "energy_above_that_mixture_meV_per_atom": -12}, "notes_on_the_results": {"notes": ["DFT reaches this structure both by itself and after a learned potential has taken the relaxation's first steps. No distortion of lower symmetry was looked for, except any that an order of spins or orbitals brings, so the crystal may be unstable against one.", "Through its 6 Br, Yb shares corners with 6 Yb (Yb–Br–Yb 149 to 154°). That count leaves out Rb.", "The crystal lies 9 meV per atom above another structure of this formula, one from Alexandria in space group Cmcm. That structure has a formation energy of −2.146 eV per atom and 32.6 Å³ per atom, and is listed with 10 atoms in its primitive cell. On its own mesh of k-points, that structure's gap is 0.9 eV in r²SCAN+rVV10 (a full calculation, which looks between those k-points, may find it up to 1 eV narrower, or closed).", "No moments survive from a start with parallel spins.", "The band gap is direct, at Γ. r²SCAN puts ytterbium's filled 4f states too high, so the real gap may be much wider than r²SCAN's."]}, "run_times": {"relaxation_and_ground_state": ["Our DFT code, r²SCAN+rVV10 single point, 6 runs (20 atoms): from 21 s (64 k-points) to 37 s (18 k-points, spin-polarised) on 16 vCPUs (AMD EPYC), summing to 2.6 min.", "Our DFT code, r²SCAN+rVV10 single point (20 atoms, 24 k-points): 31 s on 4 vCPUs (AMD EPYC).", "Our DFT code, r²SCAN+rVV10 relaxation, 3 runs (20 atoms): from 35 s (18 k-points, 3 steps) to 2.6 min (24 k-points, 10 steps) on 16 vCPUs (AMD EPYC), summing to 4.3 min.", "Our DFT code, r²SCAN+rVV10 single point with band energies, 2 runs (20 atoms, 36 k-points): 26 s (bands at 14 k-points) and 35 s (bands at 72 k-points) on 16 vCPUs (AMD EPYC).", "Our DFT code, r²SCAN+rVV10+SOC single point with band energies, 2 runs (20 atoms, 24 k-points): 3.0 min (bands at 12 k-points) and 21 min (with a search for the band edges over many further k-points) on 16 vCPUs (AMD EPYC).", "Together these used 8.6 vCPU-hours."]}}